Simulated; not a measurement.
{"formula": "PbAl2O4", "space_group": "Ama2", "property": "relaxed structure and formation energy", "method": {"name": "r²SCAN", "program": "dft", "known_error": "On oxides and halides in our tests, it missed measured formation enthalpies by 0.07 eV per atom and volumes by 1% on average. Its competing phases and elements may have used any of our builds. Put on one zero, their energies agreed within 0.13 meV per atom in nine of ten, but about one magnetic run in fifty ended in another state."}, "notes": ["A learned potential took the relaxation's first steps, and DFT finished it. No distortion of lower symmetry was looked for, except any that an order of spins or orbitals brings, so the crystal may be unstable against one.", "The values with spin–orbit coupling rest on a further run, with no atom moved. All the others leave it out. In our tests on four compounds of Pb, formation energies lay 0.12 eV per atom below measured enthalpies on average without the coupling, and 0.03 below with it.", "The hull is built from a list of measured and predicted phases of these elements, in the same method. Most of those were relaxed by a learned potential and then loosely by DFT, which in a few left the potential's cell as it was.", "Without spin–orbit coupling, which lowers free atoms of Tl, Pb, Bi and Po, the cohesive energy is too high.", "A label such as O1 counts that element's sites, in the structure's order.", "The formation energy is relative to fcc Pb, fcc Al and O₂ molecules.", "Our list of phases has no other structure of this formula, so none was compared.", "The gap in r²SCAN is typically 20 to 30% too narrow, by our tests.", "With spin–orbit coupling a gap in r²SCAN is usually too narrow, so it needn't be nearer the real one than the gap without."], "structure": {"cell": {"a": 8.467, "b": 9.252, "c": 5.084}, "sites": [["Pb", "4b", 0.25, 0.0299, 0], ["Al", "8c", 0.0542, 0.1718, 0.4687], ["O", "4a", 0, 0, 0.3588], ["O", "4b", 0.25, 0.1856, 0.3501], ["O", "8c", 0.0555, 0.1911, 0.8126]], "relaxed_in": "r²SCAN", "before_relaxation": {"source": "a measured one from the Crystallography Open Database", "space_group": "Ama2", "cell": {"a": 8.458, "b": 9.234, "c": 5.07}, "sites": [["Pb", "4b", 0.25, 0.0299, 0], ["Al", "8c", 0.0541, 0.1717, 0.4676], ["O", "4a", 0, 0, 0.3591], ["O", "4b", 0.25, 0.1849, 0.3476], ["O", "8c", 0.0564, 0.1908, 0.8126]]}}, "values": {"formation_energy_eV_per_atom": -2.714, "energy_above_hull_meV_per_atom": 6, "cohesive_energy_eV_per_atom": 5.77, "band_gap_eV": 4.48, "gap_is_direct": true, "least_direct_gap_eV": 4.48, "density_g_per_cm3": 5.42, "volume_Å3_per_atom": 14.23, "magnetic_order": "none", "formation_energy_with_spin_orbit_eV_per_atom": -2.67, "band_gap_with_spin_orbit_eV": 4.23, "least_direct_gap_with_spin_orbit_eV": 4.23, "dimensions_of_bonding": 3, "is_polar": true, "nearest_neighbours_Å": {"Al–O": 1.75, "Pb–O": 2.29}, "neighbours": {"Pb": "5 O (1 at 2.29, 2 at 2.42 and 2 at 2.81 Å) [1 more O at 3.28 Å]", "Al": "4 O (1 at 1.75, 2 at 1.76 and 1 at 1.77 Å) [AlO₄ tetrahedron, angles 102 to 114°]", "O1": "2 Al at 1.75 Å (143° apart) and 2 Pb at 2.81 Å", "O2": "2 Al at 1.77 Å (139° apart) and 1 Pb at 2.29 Å", "O3": "2 Al at 1.76 Å (121° apart) and 1 Pb at 2.42 Å"}, "shortest_distances_of_other_pairs_Å": {"Al–Al": 3.07, "Pb–Al": 3.19}, "lowest_mixture_of_other_formulas": [{"formula": "Al2O3", "space_group": "R-3c", "share_of_atoms": 0.714, "formation_energy_eV_per_atom": -3.308, "structure_is_from": "the Materials Project"}, {"formula": "PbO", "space_group": "P4/nmm", "share_of_atoms": 0.286, "formation_energy_eV_per_atom": -1.248, "structure_is_from": "the Materials Project"}], "energy_above_that_mixture_meV_per_atom": 6}, "measured": ["Measured at an unlisted temperature: a = 8.458 Å, b = 9.234 Å and c = 5.070 Å (Marsh and Bernal, Acta Crystallographica B, 1995; COD 2101306). The relaxed volume is 0.6% larger. In the measured cell, the relaxed fractional coordinates put every atom within 0.02 Å of its measured place.", "Measured on PbAl2O4 (P21): density 5640 kg/m³.", "Measured on PbAl2O4 (P21): density 5640 kg/m³, or 5.64 g/cm³.", "Measured: volume 14.14 Å³/atom (diffraction)."], "notes_on_the_results": {"notes": ["Through its 5 O, Pb shares edges with 2 Al, and corners with 2 Pb (Pb–O–Pb 99°) and 6 Al. Through its 4 O, Al shares an edge with 1 Pb, and corners with 3 Pb and 4 Al (Al–O–Al 121 to 143°).", "The relaxed crystal is itself among the listed phases, one from the Materials Project, and the Materials Project or the COD lists a sample in its space group.", "No moments survive from a start with parallel spins.", "The band gap is direct, at the zone-boundary point k = (0, 0.5, 0.5). Here k is in the reciprocal axes of the conventional cell."]}, "run_times": {"relaxation_and_ground_state": ["r²SCAN single point, 3 runs (14 atoms): from 6 s (32 k-points) to 18 s (240 k-points) on 4 vCPUs (AMD EPYC), summing to 37 s.", "r²SCAN relaxation (14 atoms, 48 k-points, 5 steps): 15 s on 4 vCPUs (AMD EPYC).", "r²SCAN single point with band energies (14 atoms, 48 k-points, bands at 84 k-points): 9 s on 16 vCPUs (AMD EPYC).", "r²SCAN single point with band energies (14 atoms, 48 k-points, bands at 7 k-points): 8 s on 4 vCPUs (AMD EPYC).", "r²SCAN+SOC single point with band energies, 2 runs (14 atoms, 32 k-points): 10 s (bands at 11 k-points) and 11 s (with a search for the band edges over many further k-points) on 16 vCPUs (AMD EPYC).", "Together these used 12 vCPU-minutes."]}}